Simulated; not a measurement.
{"formula": "CaTiO3", "space_group": "Pm-3m", "property": "cell", "units": {"volume": "Å³ per atom", "a": "Å"}, "notes": ["A calculated cell leaves out zero-point and thermal expansion, unless its method names them.", "The starting structure is a calculated one from the Materials Project, with 5 atoms in the primitive cell.", "A method without structure_from relaxed the crystal itself. Its time sums all of its runs on this crystal, with any search of magnetic orders. A method with structure_from starts from that ground state, whose runs its time leaves out, and so does one with relaxed_again_from, which then relaxes the crystal by its own method. Runs on elements and free atoms, which many crystals share, are mostly left out too. Machines differ, so like runs' times can differ severalfold. K-points are counted before symmetry."], "calculated": {"learned potentials": [{"method": "MACE-MPA-0 (a learned potential that was trained on PBE), at its own relaxed structure and not DFT's", "program": "UPET 0.3.1; MACE 0.3.16; ASE 3.30", "calculation": "a look by learned potentials", "values": {"volume": 11.76}, "vCPU_hours": 0.52, "longest_run": "The learned potentials MACE-MPA-0, PET-MAD, PET-OMat and PET-OMATPES, relaxation in each (8 atoms): 48 s on 4 vCPUs (AMD EPYC)", "time_is_shared_with": ["PET-MAD", "PET-OMATPES", "PET-OMat"]}, {"method": "PET-MAD (a learned potential that was trained on r²SCAN), at its own relaxed structure and not DFT's", "program": "UPET 0.3.1; MACE 0.3.16; ASE 3.30", "calculation": "a look by learned potentials", "values": {"volume": 11.42}, "vCPU_hours": 0.52, "longest_run": "The learned potentials MACE-MPA-0, PET-MAD, PET-OMat and PET-OMATPES, relaxation in each (8 atoms): 48 s on 4 vCPUs (AMD EPYC)", "time_is_shared_with": ["PET-OMATPES", "PET-OMat", "MACE-MPA-0"]}, {"method": "PET-OMat (a learned potential that was trained on PBE), at its own relaxed structure and not DFT's", "program": "UPET 0.3.1; MACE 0.3.16; ASE 3.30", "calculation": "a look by learned potentials", "values": {"volume": 11.76}, "vCPU_hours": 0.52, "longest_run": "The learned potentials MACE-MPA-0, PET-MAD, PET-OMat and PET-OMATPES, relaxation in each (8 atoms): 48 s on 4 vCPUs (AMD EPYC)", "time_is_shared_with": ["PET-MAD", "PET-OMATPES", "MACE-MPA-0"]}, {"method": "PET-OMATPES (a learned potential that was trained on r²SCAN), at its own relaxed structure and not DFT's", "program": "UPET 0.3.1; MACE 0.3.16; ASE 3.30", "calculation": "a look by learned potentials", "values": {"volume": 11.49}, "vCPU_hours": 0.52, "longest_run": "The learned potentials MACE-MPA-0, PET-MAD, PET-OMat and PET-OMATPES, relaxation in each (8 atoms): 48 s on 4 vCPUs (AMD EPYC)", "time_is_shared_with": ["PET-MAD", "PET-OMat", "MACE-MPA-0"]}], "the local density approximation": [{"method": "LDA", "program": "our DFT code", "values": {"volume": 11.01, "a": 3.804}, "vCPU_hours": 0.021, "longest_run": "Our DFT code, LDA single point with band energies (5 atoms, 256 k-points, bands at 72 k-points): 5 s on 4 vCPUs (Intel Xeon)"}], "GGAs": [{"method": "AM05", "program": "VASP 6.6.1", "values": {"volume": 11.37, "a": 3.845}}, {"method": "BLYP", "program": "our DFT code", "values": {"volume": 11.99, "a": 3.913}, "vCPU_hours": 0.021, "longest_run": "Our DFT code, BLYP relaxation (5 atoms, 256 k-points, 4 steps): 5 s on 4 vCPUs (Intel Xeon)"}, {"method": "PBE", "program": "VASP 6.6.1", "values": {"volume": 11.68, "a": 3.88}}, {"method": "PBE", "program": "our DFT code", "values": {"volume": 11.7, "a": 3.882}, "vCPU_hours": 0.02, "longest_run": "Our DFT code, PBE relaxation (5 atoms, 256 k-points, 5 steps): 4 s on 4 vCPUs (Intel Xeon)"}, {"method": "PBEsol", "program": "our DFT code", "values": {"volume": 11.33, "a": 3.841}, "vCPU_hours": 0.024, "longest_run": "Our DFT code, PBEsol single point (5 atoms, 686 k-points): 7 s on 4 vCPUs (Intel Xeon)"}, {"method": "PBEsol", "program": "VASP 6.6.1", "values": {"volume": 11.33, "a": 3.841}}, {"method": "revPBE", "program": "our DFT code", "values": {"volume": 11.93, "a": 3.907}, "vCPU_hours": 0.02, "longest_run": "Our DFT code, revPBE single point with band energies (5 atoms, 128 k-points, bands at 44 k-points): 5 s on 4 vCPUs (Intel Xeon)"}, {"method": "RPBE", "program": "our DFT code", "values": {"volume": 12.01, "a": 3.916}, "vCPU_hours": 0.02, "longest_run": "Our DFT code, RPBE relaxation (5 atoms, 256 k-points, 5 steps): 5 s on 4 vCPUs (Intel Xeon)"}], "GGAs with dispersion forces": [{"method": "BEEF-vdW", "program": "VASP 6.6.1", "values": {"volume": 11.82, "a": 3.895}}, {"method": "optB86b-vdW", "program": "VASP 6.6.1", "values": {"volume": 11.47, "a": 3.857}}, {"method": "optB88-vdW", "program": "VASP 6.6.1", "values": {"volume": 11.56, "a": 3.866}}, {"method": "PBE+D3", "program": "our DFT code", "values": {"volume": 11.47, "a": 3.856}, "vCPU_hours": 0.021, "longest_run": "Our DFT code, PBE+D3 single point (5 atoms, 686 k-points): 4 s on 4 vCPUs (Intel Xeon)"}, {"method": "rev-vdW-DF2", "program": "VASP 6.6.1", "values": {"volume": 11.49, "a": 3.859}}, {"method": "revPBE+D3", "program": "our DFT code", "values": {"volume": 11.47, "a": 3.857}, "vCPU_hours": 0.022, "longest_run": "Our DFT code, revPBE+D3 single point with band energies (5 atoms, 256 k-points, bands at 44 k-points): 5 s on 4 vCPUs (Intel Xeon)"}, {"method": "rVV10", "program": "VASP 6.6.1", "values": {"volume": 11.77, "a": 3.89}}, {"method": "vdW-DF-cx", "program": "VASP 6.6.1", "values": {"volume": 11.4, "a": 3.848}}, {"method": "vdW-DF2", "program": "VASP 6.6.1", "values": {"volume": 12.12, "a": 3.928}}, {"method": "vdW-DF3-opt2", "program": "VASP 6.6.1", "values": {"volume": 11.44, "a": 3.853}}], "meta-GGAs": [{"method": "LAK", "program": "VASP 6.6.1", "values": {"volume": 11.62, "a": 3.874}}, {"method": "MS2", "program": "VASP 6.6.1", "values": {"volume": 11.44, "a": 3.853}}, {"method": "revTPSS", "program": "VASP 6.6.1", "values": {"volume": 11.55, "a": 3.865}}, {"method": "r²SCAN", "program": "our DFT code", "values": {"volume": 11.43, "a": 3.852}, "vCPU_hours": 0.02, "longest_run": "Our DFT code, r²SCAN single point (5 atoms, 686 k-points): 5 s on 4 vCPUs (AMD EPYC)"}, {"method": "r²SCAN", "program": "VASP 6.6.1", "values": {"volume": 11.42, "a": 3.851}}, {"method": "r²SCAN", "program": "ABINIT 10.8.3", "values": {"volume": 11.47, "a": 3.856}}, {"method": "r²SCAN+D3", "program": "our DFT code", "values": {"volume": 11.33, "a": 3.84}, "vCPU_hours": 0.023, "longest_run": "Our DFT code, r²SCAN+D3 relaxation (5 atoms, 256 k-points, 5 steps): 5 s on 4 vCPUs (Intel Xeon)"}, {"method": "r²SCAN+D4", "program": "our DFT code", "values": {"volume": 11.37, "a": 3.845}, "vCPU_hours": 0.021, "longest_run": "Our DFT code, r²SCAN+D4 single point with band energies (5 atoms, 256 k-points, bands at 72 k-points): 5 s on 4 vCPUs (Intel Xeon)"}, {"method": "r²SCAN+rVV10", "program": "our DFT code", "values": {"volume": 11.36, "a": 3.844}, "vCPU_hours": 0.024, "longest_run": "Our DFT code, r²SCAN+rVV10 single point with band energies (5 atoms, 256 k-points, bands at 16 k-points): 6 s on 4 vCPUs (Intel Xeon)"}, {"method": "SCAN", "program": "VASP 6.6.1", "values": {"volume": 11.37, "a": 3.845}}], "hybrid functionals": [{"method": "B3LYP", "program": "our DFT code", "values": {"volume": 11.6, "a": 3.871}, "vCPU_hours": 0.11, "longest_run": "Our DFT code, B3LYP relaxation (5 atoms, 5×5×5 k-mesh, 4 steps): 11 s on 16 vCPUs (Intel Xeon)"}, {"method": "HSE06", "program": "our DFT code", "values": {"volume": 11.34, "a": 3.842}, "vCPU_hours": 0.086, "longest_run": "Our DFT code, HSE06 relaxation (5 atoms, 5×5×5 k-mesh, 4 steps): 7 s on 16 vCPUs (AMD EPYC)"}, {"method": "HSE06", "program": "VASP 6.6.1", "values": {"volume": 11.33, "a": 3.841}}, {"method": "HSE06+D3", "program": "our DFT code", "values": {"volume": 11.07, "a": 3.811}, "vCPU_hours": 0.11, "longest_run": "Our DFT code, HSE06+D3 relaxation (5 atoms, 5×5×5 k-mesh, 4 steps): 9 s on 16 vCPUs (Intel Xeon)"}, {"method": "HSEsol", "program": "our DFT code", "values": {"volume": 11.1, "a": 3.815}, "vCPU_hours": 0.22, "longest_run": "Our DFT code, HSEsol relaxation (5 atoms, 5×5×5 k-mesh, 4 steps): 38 s on 16 vCPUs (AMD EPYC)"}, {"method": "PBE0", "program": "our DFT code", "values": {"volume": 11.34, "a": 3.842}, "vCPU_hours": 0.12, "longest_run": "Our DFT code, PBE0 relaxation (5 atoms, 5×5×5 k-mesh, 5 steps): 16 s on 16 vCPUs (Intel Xeon)"}, {"method": "r²SCAN0", "program": "our DFT code", "values": {"volume": 11.21, "a": 3.827}, "vCPU_hours": 0.12, "longest_run": "Our DFT code, r²SCAN0 relaxation (5 atoms, 5×5×5 k-mesh, 4 steps): 14 s on 16 vCPUs (Intel Xeon)"}, {"method": "r²SCANh", "program": "our DFT code", "values": {"volume": 11.34, "a": 3.842}, "vCPU_hours": 0.12, "longest_run": "Our DFT code, r²SCANh single point (5 atoms, 256 k-points): 12 s on 16 vCPUs (Intel Xeon)"}]}, "without_a_value": [{"methods": ["r²SCAN-L in VASP"], "why": "Our set-up doesn't run it."}, {"methods": ["OFR2 in VASP"], "why": "Our set-up doesn't run it."}], "notes_on_the_results": {"notes": ["At room temperature the crystal is orthorhombic, so a measurement may be of that form and not of this one."]}}